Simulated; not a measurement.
{"formula": "Ge5Te4Se", "space_group": "I4/mmm", "property": "Bader charges", "method": {"name": "r²SCAN+rVV10, with Bader's analysis of the density", "program": "our DFT code", "known_error": "In our tests on over 100 crystals, our DFT code's and VASP's mean charges of an element differed by 0.01 e in the median, and by about 0.3 e at most, in perchlorates, where our DFT code's match a calculation with all the electrons."}, "notes": ["Sites are numbered by element in the order of the structure's list, and are given only where an element's atoms differ by 0.05 e or more.", "A Bader charge is not an oxidation state: in a salt it's usually smaller, and in an alloy it also counts how the atoms share the space.", "Our own script averages the atoms' charges, and gives any maximum of the density on a bond between two like atoms of a non-metal or metalloid to those atoms.", "The values leave out spin–orbit coupling."], "caution": "The crystal's structure or ground state is in some doubt; see the notes after the results.", "structure": {"cell": {"a": 4.158, "c": 29.328}, "sites": [["Ge", "2a", 0, 0, 0], ["Ge", "4e", 0, 0, 0.201], ["Ge", "4e", 0, 0, 0.4044], ["Te", "4e", 0, 0, 0.0994], ["Te", "4e", 0, 0, 0.3011], ["Se", "2b", 0, 0, 0.5]], "relaxed_in": "r²SCAN+rVV10", "starting_structure": "a calculated one from the Materials Project"}, "values": {"mean_charges_e": {"Ge": 0.48, "Te": -0.42, "Se": -0.71}, "charges_of_unlike_sites_e": {"Ge1": 0.61, "Ge2": 0.42, "Ge3": 0.47}, "mean_basin_volumes_Å3": {"Ge": 19.7, "Te": 31.8, "Se": 28.3}}, "ground_state": {"method": "r²SCAN+rVV10", "program": "our DFT code", "energy_above_hull_meV_per_atom": 70, "magnetic_order": "none"}, "notes_on_the_results": {"notes": ["The remaining notes are on the crystal's structure and ground state.", "In r²SCAN+rVV10, a gap as narrow as this crystal's is often half the real one, or less."]}, "run_times": {"this_property": ["Our DFT code, r²SCAN+rVV10 single point with Bader charges (10 atoms, 243 k-points): 20 s on 4 vCPUs (AMD EPYC)."]}}